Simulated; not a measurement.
{"formula": "K2VO(P2O7)", "space_group": "P4bm", "property": "a calculation that gave no result", "of": {"calculation": "a switching path"}, "method": {"name": "a switching path, for the crystal as relaxed in r²SCAN+U (U = 1 eV on V)", "program": "The DFT code for the ground state"}, "notes": ["The remaining notes are on the crystal's structure and ground state.", "r²SCAN+U can choose the wrong magnetic order, or give one to a crystal that really has none.", "A U can give moments to a compound with one d electron that really has none, as it does the metal SrVO₃, and VO₂, whose ions really pair."], "structure": {"cell": {"a": 8.323, "c": 5.365}, "sites": [["K", "4c", 0.1716, 0.6716, 0], ["V", "2a", 0, 0, 0.473], ["P", "4c", 0.3717, 0.8717, 0.4839], ["O", "2a", 0, 0, 0.7693], ["O", "2b", 0.5, 0, 0.3721], ["O", "4c", 0.3738, 0.8738, 0.7611], ["O", "8d", 0.0757, 0.2138, 0.3619]], "relaxed_in": "r²SCAN+U (U = 1 eV on V)", "starting_structure": "a measured one from the Crystallography Open Database"}, "ground_state": {"method": "r²SCAN+U", "program": "dft", "energy_above_hull_meV_per_atom": 2, "magnetic_order": "antiferromagnetic"}, "notes_on_the_results": {"notes": ["The polarisation would be the change from a reference, a non-polar structure halfway to the reversed crystal, and each one that DFT was given couldn't be relaxed, or changed too far as it relaxed."]}, "run_times": {"this_calculation": ["r²SCAN+U relaxation, 2 runs (26 atoms, spin-polarised): 14 s (72 k-points, 2 steps) and 33 s (24 k-points, 16 steps) on 16 vCPUs.", "r²SCAN+U single point (26 atoms, 126 k-points, spin-polarised): 18 s on 16 vCPUs (Intel Xeon).", "Together these used 17 vCPU-minutes."]}}